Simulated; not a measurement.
{"formula": "Ba3Sr3Sb2As4", "space_group": "P-62m", "property": "refractive index and optical absorption", "method": {"name": "r²SCAN+rVV10 by independent particles, moved to HSE06's gap, without excitons, local fields, phonons or spin–orbit coupling", "program": "dft", "known_error": "In our tests on 54 crystals with direct gaps over 1.2 eV, it missed the refractive index measured below the gap by 3% on average, while Abbe numbers were about a quarter too high, and absorption near the edge was often only half the measured."}, "notes": ["Local fields, which are strong in a molecule or a molecular ion, would lower the index most along its bonds, and can halve the birefringence. If p, d or f levels of Sb form a band edge, spin–orbit coupling mixes them, which can brighten a weak or forbidden transition, though not one that parity forbids, and can shrink the spread between polarisations.", "The remaining notes are on the crystal's structure and ground state.", "With spin–orbit coupling a gap in r²SCAN+rVV10 is usually too narrow, so it needn't be nearer the real one than the gap without."], "caution": "The crystal's structure or ground state is in some doubt; see the notes after the results.", "values": {"refractive_index_at_long_wavelengths": 2.81, "electronic_permittivity": 8.01, "refractive_index_at_589_nm": 3.99, "refractive_index_at_589_nm_by_polarisation": {"across c": 2.91, "along c": 6.15}, "birefringence_at_long_wavelengths": 0.769, "birefringence_at_589_nm": 3.238, "abbe_number": null, "onset_of_direct_absorption_at_1_per_μm_eV": 1.7, "onset_above_band_gap_eV": 1.01, "onset_of_direct_absorption_at_10_per_μm_eV": 2.08, "direct_absorption_at_589_nm_per_μm": 16, "efficiency_of_an_ideal_solar_cell_0.5_μm_thick_by_direct_absorption_percent": 10.4}, "structure": {"cell": {"a": 8.626, "c": 6.579}, "sites": [["Ba", "3f", 0.3696, 0, 0], ["Sr", "3g", 0.6729, 0, 0.5], ["Sb", "2e", 0, 0, 0.2187], ["As", "4h", "1/3", "2/3", 0.307]], "relaxed_in": "r²SCAN+rVV10", "starting_structure": "a calculated one from the Open Quantum Materials Database"}, "ground_state": {"method": "r²SCAN+rVV10", "program": "dft", "energy_above_hull_meV_per_atom": 14, "magnetic_order": "none"}, "notes_on_the_results": {"notes": ["Every transition is moved up by 0.41 eV, which makes the least direct gap 1.18 eV, as in HSE06. The band gap in HSE06 is 0.70 eV, and without phonons nothing is absorbed between the two.", "The transition across r²SCAN+rVV10's least direct gap, at A, is weak: its Kane energy 2|p|²/m is 0.14 eV, as a mean over polarisations (0.21 across c and 0.00 along c). That is summed over the 2 transitions within about 0.03 eV of the lowest. The first transition at that point whose mean Kane energy is 1 eV or more lies 1.06 eV higher.", "Direct absorption that is under 1 per μm, but can still matter in a thick piece, begins at the least direct gap of 1.18 eV.", "Some polarisation reaches 1 per μm at 1.57 eV, and at 1.84 eV all of them do, a spread of 0.27 eV. By axis, it is first reached at 1.84 eV across c and 1.57 eV along c.", "Up to 8 eV, the mean ε₂, smoothed by 0.1 eV, has peaks of 11 at 2.3 eV, 10 at 4.3 eV, 9.5 at 5.1 eV and 5.4 at 6.8 eV.", "Light of 589 nm lies above the direct gap, so the index there is the real part of a complex one, which we haven't tested and which can change fast with the wavelength. The mean index doesn't rise from 656 nm to 486, where it is 3.45 and 2.75, so it has no Abbe number.", "The mean indices, the absorption, its onsets and the efficiency are from n and k averaged over the three principal polarisations, whose permittivities are the eigenvalues of the complex tensor. The electronic permittivity is the mean of those eigenvalues in the static limit, and so needn't be the mean index squared. At 589 nm the three polarisations have indices of 2.91, 2.91 and 6.15, and coefficients 4πk/λ of 5.8, 5.8 and 37 per μm. Where the polarisations differ much, a real film or powder can be far from their mean, depending on its grains' size and orientation.", "Sunlight (AM1.5G) offers 60.8 mA/cm² above the band gap of 0.70 eV, of which a film 500 nm thick on a mirror, with no reflection at its front, absorbs 28.1 by direct transitions. With only the radiative loss of a perfect absorber with that gap, a film's efficiency would be 10.4%. With so indirect a gap a real film also absorbs with a phonon's help, as silicon does, and could be far more efficient.", "Spin–orbit coupling, which is left out, narrows the band gap by 0.15 eV, but hardly changes the least direct one.", "The onsets share the error of HSE06's gap. In our tests on 27 semiconductors to which it gave under 1 eV, HSE06 missed the measured gap by 0.2 eV on average.", "The remaining notes are on the crystal's structure and ground state.", "In r²SCAN+rVV10, a gap as narrow as this crystal's is often half the real one, or less."]}, "run_times": {"this_property": ["HSE06 single point with band energies (12 atoms, 4×4×4 k-mesh, bands at 3 k-points): 53 s on 16 vCPUs (AMD EPYC).", "r²SCAN+rVV10 single point with independent-particle optics (12 atoms, 96 k-points, 178 bands, k·p interpolation between the k-points): 1.8 min on 4 vCPUs (AMD EPYC).", "r²SCAN+rVV10 single point with independent-particle optics (12 atoms, 96 k-points, 1 k-point for the optics, 51 empty bands): 49 s on 4 vCPUs (AMD EPYC).", "Together these used 24 vCPU-minutes."]}}